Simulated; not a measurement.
{"property": "capture of carriers at a defect's level", "host": "wurtzite GaN", "formula": "GaN", "space_group": "P6_3mc", "defect": "Fe on a site of Ga next to an interstitial F", "symbol": "Fe_Ga–F_i", "level": "(+1/0)", "method": "Every value is calculated by DFT, and not measured, in our plane-wave PAW DFT code. Each is under its method's name: the screened hybrid HSE06; DD-r²SCAN, which is r²SCAN with a share of 1/ε∞ = 0.184 of unscreened exact exchange; the middle-range hybrid HISS; or plain r²SCAN, whose gap is too narrow. The cell has 156 sites, on r²SCAN's lattice, with one mean-value k-point and smooth cutoffs centred on 510 eV (HSE06 and HISS) and 570 eV (DD-r²SCAN and r²SCAN). Each charge's start came from a search of many sites, shapes and spins in r²SCAN and HSE06, on an earlier build. HSE06 relaxed those starts. To find two states that a downhill path joins, one charge's structure is then given the other charge and relaxed. Each method relaxed both states at those spins, and followed each along the line through the minima, with closed shells kept unpolarised. Lower electronic states were searched for at both minima's structures, and not at the other points. The points take a looser SCF tolerance than the default, which moved a test's energy by under 0.2 meV. Where the carrier leaves its orbital on the defect, the difference of the two curves is extended as a straight line. Levels have Kumagai and Oba's correction (Phys. Rev. B 89, 195205), and count from that method's own band edges. The ions beyond the cell are added, as a second vibration that a point charge displaces, to the relaxation energies, Huang–Rhys factors, light, barriers and cross-sections. Cross-sections follow Alkauskas, Yan and Van de Walle (Phys. Rev. B 90, 075202), on each method's anharmonic curves. All take HSE06's electron–phonon coupling with the bands within 26 meV of the edge, uncorrected for the cell's charge, and a point charge's Sommerfeld factor at HSE06's harmonic mean mass. That analysis is by our own code. There is no spin–orbit coupling, dispersion term, vibrational entropy or narrowing of the gap by vibrations.", "lab_check": {"result": "This kind missed most of the marks that were set before it was compared with measurements. Only its levels passed. The figures are HSE06's, mostly for Si, Ge and GaN, and no gate oxide or silicon nitride was checked.", "levels": "Passed in HSE06 and DD-r²SCAN, and missed in the other two. 55 of 57 were found, and missed by 0.13 eV on average (10% of the gap), and by up to 0.67. DD-r²SCAN's missed by 0.13, HISS's by 0.18 and r²SCAN's by 0.28. Differences within a host missed by 0.14 eV, which is 90% of their mean size, though those over 0.2 eV had the right sign in 93% of pairs. The only three in oxides (Ga₂O₃ and ZnO) were all about 0.4 eV too shallow (34 to 71% of their depth). HSE06's gaps of GaN and AlN are 8% too narrow, and the other hybrids' 5 to 16% too wide. Oxides' gaps may be further off.", "relaxation_energies": "Missed. 20 were too large by 0.17 eV on average (53% of the measured mean), as an offset and not a factor, and the other hybrids' were larger still. In GaN about 0.07 eV of that comes from how the measured ones are defined. Changes within a host were good to 28%, and those over 0.1 eV had the right sign in 96% of pairs. Ten phonon energies were 37% too low, largely as they leave out the ions beyond the cell.", "light": "Missed. All 16 energies were too low, by 0.45 eV on average (17%; DD-r²SCAN's missed by 12% and HISS's by 11%) and by up to 1.3 in ZnO, though changes over 0.2 eV within a host all had the right sign. Ten widths in GaN were within 11% on average, but their order was unreliable.", "cross_sections": "Missed badly. 30 of 44 got a value. The 16 that release under three times their relaxation energy were off by a median factor of 10, and by up to 10⁵. The other 14 were off by a median factor of about 6,000, and by up to 10¹⁰ or more, nearly all too low, as were all 7 at attractive centres.", "barriers": "Missed. The cross-sections' own had a value for only 11, which missed by 0.02 eV on average, or as much as their size. Of the 16 classical barriers on the curves, 8 were under 0.1 eV, and the rest were 0.12 to 2.3 eV. So a high barrier or a small cross-section here doesn't show that the real capture is slow."}, "known_error": "A random sample, of 69 levels of 25 defects, was repeated in HSE06 in a cell about twice as large, at one k-point. In gaps over 2 eV the levels moved by 0.3% of the gap on average, the relaxation energies by 1.5% of their mean and the barriers by 5% of theirs. In narrower gaps those were 1.3%, 7% and 27%, the last mostly in a few cases. Cross-sections typically moved under twofold, but at worst by over 10⁵ (in Ge). By the later, fuller set of those repeats, about one in nine distances between the minima, and one in seven Huang–Rhys factors, moved by 10% or more. Searching 26 crossings in all coordinates changed their barriers by about 20% of their mean, and lowered 5 by over 0.1 eV. In a small cell, VASP's HSE06 repeated 172 sums of the two relaxation energies to 0.3% of their mean in the wider gaps, and to 0.5% in the narrower. In one more it ended in another electronic state, and was 55% higher. A barrier that rests on an extended curve is rough. Searching 61 defects again, with three times the random moves, found a lower state at 7 of their 183 stable charges (4%).", "definitions": "Q is the mass-weighted distance along the straight line from the higher charge's minimum (x = 0) to the lower's (x = 1). A charge's relaxation energy is its energy at the other's structure above its own minimum. Its phonon energy is from the cell's curvature along Q about that minimum, and its Huang–Rhys factor counts the phonons in its relaxation. A barrier on the curves is the least classical energy at which the two states meet, with the carrier at its band's edge. Tunnelling or a crossing off the line can make a real activation energy far lower, and a repulsive centre's field adds to it. Marcus's is (released − λ)²/4λ, for the mean relaxation energy λ, where the two are within twofold. A capture is inverted if it releases more than the final charge's relaxation energy. Light's energies are vertical ones, between the level and that band's edge. They're given where they lie in the gap and both charges keep the carrier on the defect, and don't show that it glows. A width is at half height, for a Gaussian. It takes one vibration along the line for all those in the cell, and so is narrower than they would give wherever soft and stiff ones both take part. A cross-section is for direct capture by many phonons alone, into one final structure, and is the coefficient over √(3kT/m), with the density-of-states mass. It leaves out capture through excited or hydrogen-like states, other vibrations, Auger capture and light, so a real one can be far larger. The carrier is taken to be in its band, though many oxides trap holes by themselves. A host's atom between the sites, with an empty site beside it, has sometimes just swung aside by about 1 Å, with its bonds whole. A small v is a vacancy.", "notes_with_values_in_HSE06_unless_they_name_another_method": ["Some of these results are doubtful; see the notes after them."], "band_gap_eV": {"HSE06": 3.21, "DD-r²SCAN": 3.69, "HISS": 4.06, "r²SCAN": 2.36}, "level_above_valence_band_eV": {"HSE06": -0.02, "DD-r²SCAN": 0.18, "HISS": 0.22, "r²SCAN": -0.06}, "distance_between_the_minima_u½Å": {"HSE06": 1.03, "DD-r²SCAN": 1.46, "HISS": 2.42, "r²SCAN": 0.72}, "longest_move_of_an_atom_Å": {"HSE06": 0.05, "DD-r²SCAN": 0.09, "HISS": 0.21, "r²SCAN": 0.05}, "part_of_each_relaxation_energy_from_ions_beyond_the_cell_eV": 0.14, "states": [{"charge": 1, "net_spin_μB": 3, "structure_in_HSE06": "One F lies between the sites, with 1 Fe at 1.80 Å, 4 Ga at 2.04 to 2.61 Å and 6 N at 2.26 to 2.46 Å. One Fe lies on a 4-fold site of Ga, with 1 F at 1.80 Å and 4 N at 1.85 to 2.03 Å. Those two atoms are 1.80 Å apart.", "relaxation_is_a_rough_one_from_an_extended_curve_in": "HSE06, DD-r²SCAN, HISS and r²SCAN", "relaxation_energy_eV": {"HSE06": 0.27, "DD-r²SCAN": 0.34, "HISS": 0.56, "r²SCAN": 0.21}, "phonon_energy_meV": {"HSE06": 31, "DD-r²SCAN": 28, "HISS": 25, "r²SCAN": 30}, "Huang_Rhys_factor": {"HSE06": 5.5, "DD-r²SCAN": 8.7, "HISS": 18.0, "r²SCAN": 3.9}}, {"charge": 0, "net_spin_μB": 4, "structure_in_HSE06": "One F lies between the sites, with 1 Fe at 1.80 Å, 4 Ga at 2.04 to 2.58 Å and 6 N at 2.26 to 2.46 Å. One Fe lies on a 4-fold site of Ga, with 1 F at 1.80 Å and 4 N at 1.88 to 2.00 Å. Those two atoms are 1.80 Å apart.", "relaxation_energy_eV": {"HSE06": 0.35, "DD-r²SCAN": 0.5, "HISS": 0.76, "r²SCAN": 0.26}, "phonon_energy_meV": {"HSE06": 40, "DD-r²SCAN": 38, "HISS": 40, "r²SCAN": 43}, "Huang_Rhys_factor": {"HSE06": 6.6, "DD-r²SCAN": 11.0, "HISS": 17.0, "r²SCAN": 4.3}}], "electron_capture": {"reaction": "Fe_Ga–F_i(+1) + e⁻ → Fe_Ga–F_i(0)", "centre": "attractive", "energy_released_eV": {"HSE06": 3.24, "DD-r²SCAN": 3.51, "HISS": 3.84, "r²SCAN": 2.43}, "barrier_rests_on_an_extended_curve_in": "HSE06, DD-r²SCAN and r²SCAN", "barrier_on_the_curves_eV": {"HSE06": "over 2.5", "DD-r²SCAN": "over 2.5", "HISS": "over 2.5"}, "Marcus's_barrier_eV": {"HSE06": "over 2.5", "DD-r²SCAN": "over 2.5", "HISS": "over 2.5", "r²SCAN": "over 2.5"}, "emitted_light_eV": {"HSE06": 2.89, "DD-r²SCAN": 3.02, "HISS": 3.08, "r²SCAN": 2.17}, "its_width_at_0_K_eV": {"HSE06": 0.36, "DD-r²SCAN": 0.41, "HISS": 0.32, "r²SCAN": 0.34}, "doubts_on_the_cross_section": "In HSE06 the capture releases over three times its relaxation energy, where one vibration gives far too little, and other routes usually take over. An attractive centre often captures much faster through its hydrogen-like states.", "direct_multiphonon_cross_section_at_300_K_cm²": {"HSE06": "under 1e-24", "DD-r²SCAN": "under 1e-24", "HISS": "under 1e-24", "r²SCAN": "under 1e-24"}, "in_HSE06": {"coupling_eV_per_u½Å": 0.013, "coupling_taken_at": "Fe_Ga–F_i(+1)", "Sommerfeld_factor_at_300_K": 7.4}}, "hole_capture": {"reaction": "Fe_Ga–F_i(0) + h⁺ → Fe_Ga–F_i(+1)", "centre": "neutral", "energy_released_eV": {"HSE06": -0.02, "DD-r²SCAN": 0.18, "HISS": 0.22, "r²SCAN": -0.06}, "barrier_rests_on_an_extended_curve_in": "HSE06, DD-r²SCAN and HISS", "barrier_on_the_curves_eV": {"HSE06": 0.08, "DD-r²SCAN": 0.02, "HISS": 0.07, "r²SCAN": 0.09}, "Marcus's_barrier_eV": {"HSE06": 0.09, "DD-r²SCAN": 0.04, "HISS": 0.07, "r²SCAN": 0.09}, "absorbed_light_that_frees_the_carrier_eV": {"HSE06": 0.32, "DD-r²SCAN": 0.67, "HISS": 0.97, "r²SCAN": 0.2}, "doubts_on_the_cross_section": "A value over 3.2e-14 cm² passes what s-wave scattering allows at 300 K, so it only shows that the capture is very fast.", "direct_multiphonon_cross_section_at_300_K_cm²": {"HSE06": 2.7e-15, "DD-r²SCAN": 9.5e-14, "HISS": 3.6e-14, "r²SCAN": 7.4e-16}, "its_range_among_the_hybrids_in_decades": 1.5, "in_HSE06": {"coupling_eV_per_u½Å": 0.15, "coupling_taken_at": "Fe_Ga–F_i(+1)", "Sommerfeld_factor_at_300_K": 1.0, "coefficient_at_300_K_cm³_per_s": 2.7e-08, "cross_section_cm²": {"150 K": 9.7e-16, "450 K": 4.4e-15}, "its_activation_energy_near_300_K_eV": 0.04}}, "agreement_between_methods": {"the_level_lies": {"outside the gap": "HSE06 and r²SCAN", "in the gap's lower half": "DD-r²SCAN and HISS"}, "the_lower_barrier_on_the_curves_is": {"the hole's": "HSE06, DD-r²SCAN, HISS and r²SCAN"}, "the_electron's_capture_is": {"inverted": "HSE06, DD-r²SCAN, HISS and r²SCAN"}, "the_hole's_capture_is": {"not inverted": "HSE06, DD-r²SCAN, HISS and r²SCAN"}, "range_of_λ_among_the_hybrids_as_percent_of_its_mean": 76}, "atoms_in_HSE06": {"orbital_that_takes_the_carrier": "By Löwdin's projections at x = 0.5 and one k-point, which can make like atoms differ, it has 25% on N4 (mostly p), 10% on N2 (mostly p), 6% on Fe1 (mostly d) and 6% on N3 (mostly p), and 16% on the half of the atoms that is furthest from the defect.", "bonds_and_near_distances_that_change_most_Å_from_+1_to_0": ["N2–Fe1 1.953 → 2.002", "N3–Fe1 1.958 → 2.004", "Ga1–N4 2.073 → 2.029", "Ga3–N3 2.040 → 1.997", "Ga5–N4 1.962 → 1.919", "Ga4–N2 1.959 → 1.919"], "columns": "atom | place at x = 0, in Å from the defect's middle | move to x = 1, in Å | moments at x = 0 and 1, in μB | Bader charges likewise", "nearest_atoms": ["F1 | 0.02 0.84 0.33 | -0.02 0.00 0.02 | 0.00 0.02 | -0.76 -0.77", "Fe1 | -0.02 -0.84 -0.33 | 0.03 0.01 -0.01 | 3.25 3.43 | 1.67 1.69", "N1 | 0.00 -2.58 -0.96 | 0.00 -0.02 -0.01 | 0.00 -0.01 | -1.50 -1.54", "N2 | -1.63 -0.03 -1.10 | -0.04 0.02 0.01 | 0.03 0.12 | -1.50 -1.59", "N3 | 0.02 -1.02 1.62 | -0.02 0.01 0.04 | 0.08 0.10 | -1.49 -1.55", "N4 | 1.66 0.00 -1.08 | 0.01 -0.01 0.00 | -0.25 0.12 | -1.38 -1.58", "Ga1 | 1.59 1.94 -0.35 | 0.00 -0.05 -0.02 | 0.00 0.01 | 1.75 1.75", "Ga2 | -1.59 1.91 -0.37 | -0.01 -0.02 0.00 | 0.01 0.01 | 1.74 1.74", "N5 | 1.67 1.93 1.63 | 0.00 -0.01 0.00 | 0.00 0.00 | -1.65 -1.65", "N6 | -1.65 1.91 1.62 | -0.01 0.00 0.01 | -0.01 0.00 | -1.65 -1.65", "N7 | 0.00 2.87 -1.05 | 0.00 -0.01 0.00 | 0.00 0.00 | -1.67 -1.68", "Ga3 | -1.60 0.06 2.22 | 0.01 -0.01 0.00 | 0.01 0.01 | 1.68 1.69", "Ga4 | -3.22 -0.91 -0.37 | 0.00 0.02 -0.01 | 0.01 0.01 | 1.69 1.69", "Ga5 | 3.23 -0.92 -0.35 | -0.01 0.03 -0.03 | 0.00 0.01 | 1.69 1.69", "Ga6 | 1.59 0.04 -3.05 | 0.02 0.00 0.04 | 0.00 0.01 | 1.69 1.69"]}, "curves_in_HSE06": {"columns": "x | Q in u½Å | the cell's energy in eV above its own minimum, of Fe_Ga–F_i(+1) | of Fe_Ga–F_i(0). Brackets mark a point that the curve leaves out, as one charge's electrons are changing their state there or before it, and a dash one that wasn't obtained.", "points": ["-4.01 | -4.12 | 2.602 | (4.839)", "-2.98 | -3.06 | 1.404 | 3.100", "-2.01 | -2.06 | 0.614 | 1.791", "-1.12 | -1.15 | 0.183 | 0.905", "0.00 | 0.00 | 0.000 | 0.203", "0.25 | 0.26 | 0.007 | 0.115", "0.50 | 0.51 | 0.026 | 0.051", "0.75 | 0.77 | (0.052) | 0.013", "1.00 | 1.03 | (0.081) | 0.000", "1.83 | 1.87 | (0.269) | 0.142", "2.70 | 2.77 | (0.729) | 0.603", "3.58 | 3.67 | (1.514) | 1.402", "4.50 | 4.62 | – | 2.592"]}, "host_crystal": {"primitive_cell_Å": ["3.1839 0.0000 0.0000", "-1.5920 2.7574 0.0000", "0.0000 0.0000 5.1846"], "supercell_matrix": [[3, -1, 1], [-2, -3, 2], [1, -2, -2]], "nearest_image_Å": 12.6, "means_over_directions_in_r²SCAN": {"optical_permittivity": 5.43, "static_permittivity": 9.95, "mean_longitudinal_optical_phonon_meV": 91}, "masses_of_one_band_and_valley_in_HSE06": {"electron": {"density_of_states": 0.2, "harmonic_mean": 0.2}, "hole": {"density_of_states": 1.4, "harmonic_mean": 0.51}}}, "notes_on_the_results": {"notes_with_values_in_HSE06_unless_they_name_another_method": ["This Fe_Ga–F_i(+1) lies 0.21 eV above the lowest that was found at that charge, and so is metastable. The level between the two charges' lowest states is at 0.18 eV from the valence band's edge.", "The search for starts, in HSE06 or r²SCAN, met a state well under its own lowest Fe_Ga–F_i(+1), at this charge or another, in which the host had rearranged further or another defect had formed. That state wasn't taken as a start.", "The search for starts, in HSE06 or r²SCAN, met a state well under its own lowest Fe_Ga–F_i(0), at this charge or another, in which the host had rearranged further or another defect had formed. That state wasn't taken as a start.", "In the search for starts this pair at +1 lay above its separated parts at every Fermi level, so there it isn't bound, and would last only while they can't move.", "In HSE06 and r²SCAN the level lies outside the gap, so one of the two charges would give up its carrier to a band."]}, "run_times": ["HSE06 relaxation and search for lower electronic states in our DFT code, 4 runs (157 atoms): 41 to 54 s each on one H100.", "HSE06 in our DFT code: both charges' relaxations, the points of both curves, and the searches for lower electronic states (157 atoms): 306 s on one H100.", "HSE06 relaxation of the perfect supercell, and band edges in the primitive cell, in our DFT code (156 atoms): 16 s on one H200.", "HSE06 electron–phonon couplings with the band edges in our DFT code (157 atoms): 111 s on one H100.", "DD-r²SCAN in our DFT code: both charges' relaxations, the points of both curves, and the searches for lower electronic states (157 atoms): 457 s on one H100.", "DD-r²SCAN relaxation of the perfect supercell, and band edges in the primitive cell, in our DFT code (156 atoms): 23 s on one H200.", "HISS in our DFT code: both charges' relaxations, the points of both curves, and the searches for lower electronic states (157 atoms): 514 s on one H100.", "HISS relaxation of the perfect supercell, and band edges in the primitive cell, in our DFT code (156 atoms): 27 s on one H200.", "r²SCAN in our DFT code: both charges' relaxations, the points of both curves, and the searches for lower electronic states (157 atoms): 1,517 s on 32 vCPUs (Intel Xeon 6975P-C).", "r²SCAN relaxation of the perfect supercell, and band edges in the primitive cell, in our DFT code (156 atoms): 24 s on 32 vCPUs (AMD EPYC)."]}